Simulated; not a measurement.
{"formula": "C15H10O2", "space_group": "P-1", "property": "band gap", "method": {"name": "HSE06, without phonons or spin–orbit coupling, but for the values that name the coupling", "program": "dft", "known_error": ""}, "notes": ["Coordinates of k are in the reciprocal axes of the conventional cell."], "structure": {"cell": {"a": 6.866, "b": 8.41, "c": 9.042, "alpha": 93.36, "beta": 92.9, "gamma": 98.24}, "sites": [["C", "2i", 0.0326, 0.4077, 0.169], ["C", "2i", 0.0254, 0.7213, 0.9335], ["C", "2i", 0.1046, 0.4977, 0.7815], ["C", "2i", 0.2224, 0.7593, 0.9899], ["C", "2i", 0.2534, 0.041, 0.7187], ["C", "2i", 0.2634, 0.8063, 0.5247], ["C", "2i", 0.2666, 0.8918, 0.1011], ["C", "2i", 0.3007, 0.5349, 0.835], ["C", "2i", 0.3417, 0.9155, 0.641], ["C", "2i", 0.34, 0.176, 0.3605], ["C", "2i", 0.3602, 0.6638, 0.9377], ["C", "2i", 0.3866, 0.7042, 0.4671], ["C", "2i", 0.4179, 0.2865, 0.4761], ["C", "2i", 0.4324, 0.9463, 0.1855], ["C", "2i", 0.4643, 0.075, 0.3012], ["H", "2i", 0.0829, 0.2082, 0.0243], ["H", "2i", 0.059, 0.3931, 0.7053], ["H", "2i", 0.1145, 0.806, 0.4785], ["H", "2i", 0.1865, 0.4363, 0.2075], ["H", "2i", 0.1438, 0.9544, 0.1267], ["H", "2i", 0.1869, 0.1661, 0.3211], ["H", "2i", 0.3328, 0.6184, 0.375], ["H", "2i", 0.3245, 0.3661, 0.5255], ["H", "2i", 0.4078, 0.4606, 0.7976], ["H", "2i", 0.513, 0.6909, 0.9783], ["O", "2i", 0.0928, 0.0826, 0.7052], ["O", "2i", 0.3951, 0.1205, 0.8234]], "relaxed_in": "r²SCAN+rVV10", "starting_structure": "a measured one from the Crystallography Open Database"}, "values": {"band_gap_eV": 2.74, "gap_type": "indirect, but nearly direct", "valence_top_at": "zone-boundary point k = (0, 0.5, 0)", "conduction_bottom_at": "zone-boundary point k = (0, 0, 0.5)", "least_direct_gap_eV": 2.77, "least_direct_gap_at": "zone-boundary point k = (0, 0.5, 0)", "band_gap_with_spin_orbit_eV": 2.74}, "ground_state": {"method": "r²SCAN+rVV10", "program": "dft", "energy_above_hull_meV_per_atom": 204, "band_gap_eV": 2.15, "magnetic_order": "none"}, "notes_on_the_results": {"notes": ["Spin–orbit coupling doesn't change the gap in r²SCAN on this structure, and so is taken not to change HSE06's.", "The remaining notes are on the crystal's structure and ground state.", "Its volume ends 8% smaller than in the measured structure from which it began. The calculation leaves out thermal and zero-point expansion."]}, "run_times": {"this_property": ["HSE06 single point with band energies (54 atoms, 24 k-points, bands at 6 k-points): 19 s on 32 vCPUs (AMD EPYC).", "r²SCAN single point, 2 runs (54 atoms): 4 s (24 k-points) and 26 s (80 k-points) on 16 vCPUs.", "r²SCAN single point with band energies, 3 runs (54 atoms, 24 k-points): from 19 s (bands at 30 k-points) to 26 s (bands at 84 k-points) on 16 vCPUs (Intel Xeon), summing to 70 s.", "r²SCAN+SOC single point with band energies (54 atoms, 24 k-points, with a search for the band edges over many further k-points): 40 s on 16 vCPUs (Intel Xeon).", "Together these used 47 vCPU-minutes.", "Of these, the runs added for a study of the band edges with spin–orbit coupling (methods run: r²SCAN, r²SCAN+SOC) used 37 vCPU-minutes.", "A calculation may also rest on runs that weren't added for it."]}}